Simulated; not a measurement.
{"material": "amorphous SiO₂/largely crystalline HfO₂ with an oxide layer of 50% Gd and 50% P", "family": "dipole layers between amorphous silica and largely crystalline hafnia", "design": {"dopant": "P", "codopant": "Gd", "share": 50}, "added_cations_1e14_per_cm2": {"Gd": 3.63, "P": 3.63}, "method": "Learned potentials made this structure. NEP89 quenched the two films, and PET-MAD relaxed them, and then, with every mass set to 25 u, melted the middle of the stack at 5000 K, held it at 3200 K for 4.5 ps, cooled it to 1400 K in 9 ps and then to 100 K, and relaxed it. r²SCAN in VASP at 420 eV (PAW, Γ point, dipole correction) then relaxed it for up to 12 steps, towards 0.12 eV/Å. Atoms tagged 0 stayed where the potentials put them, and those tagged 2 moved as one body. A threshold shift is the vacuum step of a blank, which is the same stack with a layer of HfO₂, less this stack's. The learned potential is poor for open 4f shells, so it melted Y in place of Gd, and only the DFT relaxation tells the two apart. There Gd is trivalent, with its 4f electrons held in the core, so their levels are left out of the gap. In trials with P alone, no chain of bonds joined the silica to the hafnia in 3 of 16 cells. The shift of such a cell is that of two separate faces with the oxide between them, and not of a bonded gate stack. Our DFT code has no PAW file of Eu, Gd or Yb with 4f in the core, so VASP calculated these cells. The undoped ones are our DFT code's.", "check_against_measurements": "This method missed its check: for six elements, differences between mean shifts were 0.32 V off, where 0.25 was allowed and predicting no change gives 0.44. That supports a large change's direction, and not its size. The other quantities are unchecked. Measured with Gd alone, in other stacks: about −0.35 V from a cap of unknown dose, though +0.11 V without the gate's silicon overlayer (Caraveo-Frescas et al., Applied Physics Letters, 2012). No measured shift was compared for P.", "limits": "There is no silicon channel, gate metal or fixed charge, and the layer was put at the interface by hand. The potentials have no explicit long-range electrostatics. PET-MAD's energies favour large dipoles more than r²SCAN's do, so it probably exaggerates differences between layers. The slab's free faces can set its gap. The melt's height is fixed by an assumed volume for each oxide, which the added thickness mostly repeats.", "note": "This is one small glass. Its step scatters from glass to glass by 0.6 to 1.2 V, depending on the layer, so only the mean of many is a prediction. A state's shares are of its weight inside VASP's PAW spheres, and another division would give other shares.", "zero_of_the_shifts": "The blank only adds HfO₂ to HfO₂, which should shift nothing, yet its vacuum step lies 0.26 ± 0.05 V from that of the stack with no layer, for an unknown cause. So the zero of these shifts is unsure by about that much, and those from the blank were mostly more negative than the measured ones.", "threshold_shift_of_all_cells_V": {"mean": -0.364, "standard_error": 0.089, "cells": 127, "mean_from_the_stack_with_no_layer": -0.092}, "r2SCAN": {"vacuum_step_hafnia_less_silica_eV": -1.37, "slab_gap_eV": 4.184, "highest_filled_state_shares": {"Si": 0.0, "O": 0.91, "Hf": 0.09, "P": 0.0, "Gd": 0.0}, "lowest_empty_state_shares": {"Si": 0.0, "O": 0.13, "Hf": 0.86, "P": 0.0, "Gd": 0.01}, "threshold_shift_V": -0.542, "largest_force_left_eV_per_angstrom": 0.197, "dopants": {"Gd": {"effective_coordination_number": 5.05, "oxygen_bond_angstrom": 2.257, "share_of_its_oxygens_on_Si": 0.43, "share_of_its_oxygens_on_Hf": 0.48}, "P": {"effective_coordination_number": 3.96, "oxygen_bond_angstrom": 1.537, "share_of_its_oxygens_on_Si": 0.12, "share_of_its_oxygens_on_Hf": 0.56}}, "Si_O_Si_bridges": 43, "oxygens_on_one_Si": 10, "O_O_bonds": 0}, "structure_from_the_learned_potentials": {"cell_angstrom": [10.5, 10.5, 30.0], "elements": "Si Si O O O O Si Si O Si Si Si O O Si O O O O O Si Si Si O Si Si O O Si Si O Si O O O O O Si Si O O O O O O O O O O O Si O Si O O O Si O O O Si O O O O O O O O Si Si O O O O O O O O Hf Hf O Hf Hf O O Hf O O Hf Hf O O O Hf O O O O O O O Hf O O Hf Hf Hf Hf O O Hf Hf O O O Hf Hf O O O O O O Hf O O Hf Hf O O O O Hf O O Hf O O O Hf O Hf O O P O P O O O O Gd P O O O P Gd O Gd O O O O Gd O O", "tags": "010100010111011111010101011000001110111100011011101101011010000110011010122222112222222112211212121211111112222112212221112122121212211111221111111111111111111111111111", "positions_angstrom": [[0.085, 1.847, 6.374], [0.989, 8.187, 9.459], [5.733, 1.923, 9.037], [3.825, 3.213, 12.559], [9.48, 2.924, 5.743], [9.494, 8.159, 6.314], [8.336, 3.964, 6.37], [2.267, 3.203, 13.245], [6.788, 7.422, 6.084], [4.158, 4.117, 11.204], [6.876, 1.361, 10.071], [4.935, 10.358, 11.801], [6.843, 3.628, 5.795], [1.97, 7.335, 12.822], [5.919, 7.934, 10.952], [3.352, 5.485, 11.422], [5.88, 6.518, 11.703], [1.223, 2.735, 12.087], [8.656, 5.58, 6.266], [6.108, 9.763, 15.316], [0.212, 9.227, 6.665], [0.081, 3.832, 11.601], [4.4, 2.756, 8.642], [9.615, 3.862, 12.922], [8.275, 7.118, 6.746], [8.543, 7.107, 9.894], [1.265, 9.098, 10.708], [4.267, 8.167, 5.303], [3.259, 9.254, 6.053], [3.869, 7.798, 8.421], [1.657, 8.867, 5.942], [5.261, 3.991, 6.056], [6.978, 2.349, 14.238], [8.093, 5.653, 10.592], [1.973, 4.758, 13.558], [4.216, 2.88, 5.431], [5.976, 0.061, 10.539], [7.178, 1.274, 13.083], [6.843, 5.262, 11.581], [3.603, 3.322, 9.917], [1.594, 2.156, 5.825], [10.28, 0.24, 6.178], [2.362, 7.375, 8.849], [4.919, 7.966, 9.672], [0.379, 9.285, 16.826], [8.092, 7.309, 8.366], [8.284, 1.484, 9.271], [3.396, 0.142, 11.889], [5.781, 4.137, 11.04], [3.715, 9.208, 7.624], [8.63, 4.612, 13.938], [7.524, 8.174, 10.636], [5.203, 6.975, 5.982], [7.278, 4.832, 13.073], [8.313, 3.641, 7.95], [8.048, 10.498, 13.63], [7.733, 9.829, 15.093], [0.012, 2.103, 7.976], [10.155, 7.258, 9.866], [4.516, 6.73, 7.422], [3.172, 1.799, 6.102], [5.078, 5.465, 5.356], [3.427, 1.845, 7.713], [0.75, 5.293, 11.413], [9.892, 3.384, 10.214], [3.462, 0.288, 5.546], [4.916, 3.97, 7.669], [5.582, 0.784, 12.994], [7.447, 1.836, 11.582], [9.313, 2.744, 8.844], [2.011, 5.852, 12.326], [0.502, 9.185, 8.284], [8.136, 0.132, 16.433], [4.397, 4.319, 22.884], [1.921, 2.563, 24.642], [4.73, 6.068, 24.696], [9.979, 2.561, 24.697], [1.921, 6.066, 24.643], [2.572, 1.487, 18.768], [7.049, 4.249, 20.502], [3.287, 9.565, 23.169], [7.17, 9.567, 24.641], [5.875, 7.814, 24.271], [0.623, 4.311, 24.272], [4.397, 0.816, 22.885], [1.869, 7.816, 22.683], [0.622, 7.812, 24.27], [9.124, 6.17, 14.334], [8.353, 7.919, 18.926], [0.625, 0.812, 24.272], [8.538, 9.564, 23.169], [7.517, 4.914, 18.534], [5.197, 4.638, 20.026], [9.649, 0.813, 22.884], [4.302, 2.633, 19.622], [7.12, 7.812, 22.684], [8.48, 8.351, 15.179], [1.921, 9.564, 24.642], [0.317, 6.756, 19.761], [7.171, 6.067, 24.643], [8.488, 4.011, 15.434], [3.006, 9.682, 20.947], [7.007, 4.251, 16.695], [6.508, 2.558, 17.504], [6.039, 2.502, 20.793], [1.649, 7.919, 20.561], [2.624, 2.426, 16.894], [3.286, 6.068, 23.169], [5.872, 0.814, 24.271], [4.729, 9.565, 24.696], [7.167, 2.564, 24.641], [4.407, 9.161, 19.464], [9.254, 6.126, 18.837], [9.98, 6.062, 24.694], [1.87, 4.315, 22.686], [4.325, 6.207, 17.148], [8.536, 2.562, 23.17], [8.537, 6.063, 23.169], [4.727, 2.568, 24.697], [8.296, 9.618, 21.06], [4.326, 1.573, 16.479], [2.562, 2.323, 14.54], [9.647, 4.31, 22.885], [7.507, 0.241, 18.819], [3.287, 2.567, 23.169], [7.119, 0.814, 22.685], [0.619, 9.684, 20.045], [5.872, 4.316, 24.272], [6.208, 0.552, 17.297], [7.117, 4.316, 22.686], [8.103, 6.044, 20.881], [1.87, 0.817, 22.684], [9.648, 7.814, 22.882], [7.179, 7.949, 20.58], [2.907, 7.848, 18.956], [2.969, 6.256, 20.979], [6.79, 0.63, 20.617], [0.483, 2.506, 21.0], [4.398, 7.817, 22.882], [9.979, 9.562, 24.696], [1.674, 0.887, 20.497], [3.292, 3.971, 18.488], [3.866, 5.918, 19.244], [5.768, 9.443, 20.935], [10.056, 1.565, 18.976], [8.527, 6.863, 15.605], [5.425, 7.328, 19.639], [3.979, 5.336, 15.89], [7.118, 6.378, 15.934], [0.542, 10.136, 14.414], [5.2, 4.339, 15.654], [2.609, 9.436, 15.563], [1.764, 9.434, 12.663], [9.897, 2.722, 19.959], [2.781, 4.427, 16.079], [3.938, 6.364, 14.783], [5.061, 9.316, 17.594], [1.186, 10.073, 15.795], [9.511, 9.904, 18.437], [9.892, 4.096, 19.313], [4.439, 8.317, 15.796], [1.314, 1.006, 16.407], [5.296, 8.823, 12.165], [5.082, 0.736, 19.236], [9.444, 6.563, 16.801], [4.827, 2.322, 14.452], [3.17, 2.314, 21.11], [8.509, 2.607, 20.76]]}, "structure_after_r2SCAN": {"cell_angstrom": [10.5, 10.5, 30.0], "elements": "Si Si O O O O Si Si O Si Si Si O O Si O O O O O Si Si Si O Si Si O O Si Si O Si O O O O O Si Si O O O O O O O O O O O Si O Si O O O Si O O O Si O O O O O O O O Si Si O O O O O O O O Hf Hf O Hf Hf O O Hf O O Hf Hf O O O Hf O O O O O O O Hf O O Hf Hf Hf Hf O O Hf Hf O O O Hf Hf O O O O O O Hf O O Hf Hf O O O O Hf O O Hf O O O Hf O Hf O O P O P O O O O Gd P O O O P Gd O Gd O O O O Gd O O", "tags": "010100010111011111010101011000001110111100011011101101011010000110011010122222112222222112211212121211111112222112212221112122121212211111221111111111111111111111111111", "positions_angstrom": [[0.085, 1.847, 6.374], [1.026, 8.224, 9.467], [5.733, 1.923, 9.037], [3.954, 3.291, 12.49], [9.48, 2.924, 5.743], [9.494, 8.159, 6.314], [8.336, 3.964, 6.37], [2.406, 3.205, 13.178], [6.788, 7.422, 6.084], [4.252, 4.202, 11.143], [6.919, 1.394, 10.036], [5.075, 10.454, 11.828], [6.843, 3.628, 5.795], [2.03, 7.351, 12.795], [5.931, 7.97, 10.962], [3.477, 5.577, 11.384], [5.978, 6.58, 11.769], [1.378, 2.736, 11.998], [8.656, 5.58, 6.266], [6.666, 9.849, 15.176], [0.212, 9.227, 6.665], [0.244, 3.834, 11.496], [4.4, 2.756, 8.642], [9.77, 3.88, 12.792], [8.275, 7.118, 6.746], [8.572, 7.175, 9.892], [1.389, 9.155, 10.676], [4.267, 8.167, 5.303], [3.259, 9.254, 6.053], [3.869, 7.798, 8.421], [1.657, 8.867, 5.942], [5.261, 3.991, 6.056], [7.294, 2.353, 14.208], [8.166, 5.714, 10.58], [2.065, 4.761, 13.479], [4.216, 2.88, 5.431], [6.106, 0.071, 10.555], [7.407, 1.315, 13.004], [6.937, 5.324, 11.574], [3.641, 3.381, 9.903], [1.594, 2.156, 5.825], [10.28, 0.24, 6.178], [2.362, 7.375, 8.849], [4.91, 7.963, 9.693], [0.889, 9.207, 16.664], [8.092, 7.309, 8.366], [8.312, 1.468, 9.227], [3.558, 0.337, 11.846], [5.875, 4.219, 10.996], [3.715, 9.208, 7.624], [8.865, 4.693, 13.81], [7.528, 8.227, 10.62], [5.203, 6.975, 5.982], [7.435, 4.864, 13.045], [8.313, 3.641, 7.95], [8.419, 10.592, 13.395], [8.275, 9.961, 14.913], [0.012, 2.103, 7.976], [10.176, 7.345, 9.909], [4.516, 6.73, 7.422], [3.172, 1.799, 6.102], [5.078, 5.465, 5.356], [3.427, 1.845, 7.713], [0.907, 5.294, 11.29], [9.951, 3.391, 10.171], [3.462, 0.288, 5.546], [4.916, 3.97, 7.669], [5.801, 0.818, 13.023], [7.492, 1.959, 11.511], [9.313, 2.744, 8.844], [2.109, 5.882, 12.267], [0.502, 9.185, 8.284], [8.678, 0.364, 16.188], [5.015, 4.576, 22.618], [2.539, 2.821, 24.375], [5.348, 6.326, 24.429], [10.598, 2.818, 24.43], [2.539, 6.323, 24.376], [3.143, 1.724, 18.553], [7.619, 4.49, 20.303], [3.905, 9.823, 22.902], [7.788, 9.824, 24.374], [6.493, 8.072, 24.004], [1.241, 4.568, 24.005], [5.015, 1.074, 22.618], [2.487, 8.073, 22.417], [1.24, 8.069, 24.004], [9.401, 6.254, 14.114], [8.937, 8.12, 18.674], [1.244, 1.069, 24.005], [9.156, 9.822, 22.902], [8.2, 5.055, 18.386], [5.799, 4.866, 19.675], [10.268, 1.07, 22.617], [4.928, 2.878, 19.282], [7.738, 8.069, 22.417], [8.994, 8.472, 15.024], [2.539, 9.821, 24.375], [0.905, 7.046, 19.53], [7.789, 6.324, 24.377], [8.853, 4.098, 15.31], [3.642, 9.9, 20.724], [7.494, 4.419, 16.637], [6.84, 2.759, 17.433], [6.65, 2.735, 20.49], [2.239, 8.185, 20.319], [3.002, 2.52, 16.695], [3.904, 6.325, 22.903], [6.49, 1.072, 24.005], [5.347, 9.822, 24.429], [7.785, 2.821, 24.374], [4.995, 9.353, 19.222], [9.872, 6.351, 18.612], [10.598, 6.32, 24.427], [2.488, 4.572, 22.419], [4.686, 6.445, 16.9], [9.154, 2.819, 22.903], [9.155, 6.32, 22.902], [5.345, 2.825, 24.43], [8.888, 9.87, 20.786], [4.729, 1.756, 16.282], [2.744, 2.344, 14.473], [10.265, 4.568, 22.618], [7.981, 0.365, 18.555], [3.905, 2.824, 22.902], [7.737, 1.071, 22.418], [1.259, 9.982, 19.811], [6.49, 4.573, 24.006], [6.709, 0.73, 17.057], [7.735, 4.574, 22.419], [8.705, 6.299, 20.646], [2.488, 1.074, 22.417], [10.266, 8.071, 22.615], [7.774, 8.179, 20.312], [3.479, 8.078, 18.738], [3.574, 6.513, 20.75], [7.334, 0.835, 20.366], [1.081, 2.649, 20.645], [5.016, 8.074, 22.616], [10.598, 9.82, 24.429], [2.37, 1.12, 20.309], [3.788, 4.237, 18.276], [4.403, 6.124, 19.008], [6.359, 9.647, 20.699], [10.417, 1.922, 18.598], [8.992, 6.985, 15.439], [6.024, 7.548, 19.362], [4.49, 5.504, 15.674], [7.602, 6.543, 15.88], [0.784, 10.29, 14.375], [5.773, 4.591, 15.557], [2.978, 9.547, 15.206], [1.994, 9.494, 12.633], [10.486, 3.001, 19.653], [3.398, 4.456, 15.766], [4.434, 6.456, 14.512], [5.464, 9.577, 17.316], [1.581, 10.113, 15.659], [10.084, 10.162, 18.226], [10.632, 4.397, 19.075], [4.896, 8.507, 15.48], [1.755, 0.958, 16.422], [5.3, 8.878, 12.178], [5.614, 0.92, 19.022], [9.99, 6.646, 16.549], [5.152, 2.66, 14.329], [3.854, 2.561, 20.842], [9.145, 2.976, 20.53]]}, "run_times": ["melt and quench of 2 cells with the learned potential PET-MAD, 64 runs (168 atoms): 2,026 to 5,715 s each on 4 vCPUs (AMD EPYC, Intel Xeon).", "r²SCAN relaxation in VASP, 127 runs (168 atoms): 1,042 to 12,945 s each on 16 vCPUs (AMD EPYC, Intel Xeon).", "HSE06 single point in VASP, 4 runs (168 atoms): 2,112 to 3,821 s each on 16 vCPUs (AMD EPYC)."]}